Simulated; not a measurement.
{"formula": "TlCoTiS3", "space_group": "P2_1/m", "property": "refractive index and optical absorption", "method": {"name": "r²SCAN by independent particles, moved to HSE06's gap, without excitons, local fields, phonons or spin–orbit coupling", "program": "dft", "known_error": "We have no test on magnets, and in our tests on 54 other crystals with direct gaps over 1.2 eV, it missed the refractive index measured below the gap by 3% on average."}, "notes": ["HSE06 can open a false gap in a magnetic chalcogenide, pnictide or intermetallic compound of V, Cr, Fe, Co or Ni that is really a metal, or make a real gap far too wide: in one of our tests three times the measured one.", "The onsets share the error of HSE06's gap. In our tests on 44 magnetic insulators of 3d metals, HSE06 missed the measured gap, mostly an edge of absorption, by 0.7 eV on average, and was usually too wide.", "Coordinates of k are in the reciprocal axes of the conventional cell.", "The remaining notes are on the crystal's structure and ground state.", "A non-collinear magnetic order, of which none was calculated, may be lower.", "r²SCAN's large moments can open a gap in a chalcogenide or pnictide of Fe, Co or Ni that is really a metal, as FeSe is, though a real gap may also be over twice as wide.", "r²SCAN can choose the wrong magnetic order, or give one to a crystal that really has none."], "caution": "Some of these results are doubtful; see the notes after them.", "structure": {"cell": {"a": 7.868, "b": 3.532, "c": 9.889, "beta": 115.16}, "sites": [["Tl", "2e", 0.2946, 0.25, 0.2811], ["Co", "2e", 0.0687, 0.25, 0.6134], ["Ti", "2e", 0.7016, 0.25, 0.1637], ["S", "2e", 0.0906, 0.25, 0.8457], ["S", "2e", 0.5427, 0.25, 0.882], ["S", "2e", 0.7684, 0.25, 0.4236]], "relaxed_in": "r²SCAN", "starting_structure": "a calculated one from the Alexandria database"}, "values": {"refractive_index_at_long_wavelengths": 3.33, "electronic_permittivity": 11.1, "refractive_index_at_589_nm": 3.82, "refractive_index_at_589_nm_by_polarisation": {"along b": 3.5, "at 14° from a": 3.41, "at 39° from c": 4.51}, "birefringence_at_long_wavelengths": 0.675, "birefringence_at_589_nm": 1.1, "abbe_number": null, "onset_of_direct_absorption_at_1_per_μm_eV": 1.16, "onset_above_band_gap_eV": 0.13, "onset_of_direct_absorption_at_10_per_μm_eV": 1.72, "direct_absorption_at_589_nm_per_μm": 26, "efficiency_of_an_ideal_solar_cell_0.5_μm_thick_by_direct_absorption_percent": 28.3}, "ground_state": {"method": "r²SCAN", "program": "dft", "energy_above_hull_meV_per_atom": 0, "magnetic_order": "antiferromagnetic"}, "notes_on_the_results": {"notes": ["Every transition is moved up by 0.59 eV, which makes the least direct gap 1.16 eV, as in HSE06. The band gap in HSE06 is 1.04 eV, and without phonons nothing is absorbed between the two.", "The transition across r²SCAN's least direct gap, at a point near k = (0.37, 0, −0.07), is weak: its Kane energy 2|p|²/m is 0.11 eV, as a mean over polarisations. The first transition at that point whose mean Kane energy is 1 eV or more lies 2.20 eV higher.", "Some polarisation reaches 1 per μm at 1.16 eV, and at 1.26 eV all of them do, a spread of 0.10 eV. The first polarisation lies at 42° from c and the last along b, 90° apart.", "Up to 8 eV, the mean ε₂, smoothed by 0.1 eV, has peaks of 11 at 2.3 eV, 8.8 at 3.4 eV and 8.9 at 5.2 eV.", "Light of 589 nm lies above the direct gap, so the index there is the real part of a complex one, which we haven't tested and which can change fast with the wavelength. The mean index doesn't rise from 656 nm to 486, where it is 3.96 and 2.95, so it has no Abbe number.", "Sunlight (AM1.5G) offers 46.3 mA/cm² above the band gap of 1.04 eV, of which a film 500 nm thick on a mirror, with no reflection at its front, absorbs 41.4 by direct transitions. With only the radiative loss of a perfect absorber with that gap, a film's efficiency would be 28.3%. That is as uncertain as the absorption near the edge.", "The shift exceeds the gap that it corrects, so the strength of the absorption near the edge is uncertain. Where that absorption is strong, the index is uncertain too, even at long wavelengths. In a magnet one shift for all transitions is crude, and those within an ion's own shell, which colour many such crystals, are missing. If p, d or f levels of Tl form a band edge, spin–orbit coupling mixes them, which can brighten a weak or forbidden transition, though not one that parity forbids, and can shrink the spread between polarisations.", "The remaining notes are on the crystal's structure and ground state.", "The crystal's relaxation moved far from the starting structure."]}, "run_times": {"this_property": ["HSE06 single point with band energies (12 atoms, 36 k-points, bands at 7 k-points, spin-polarised): 76 s on 16 vCPUs (Intel Xeon).", "r²SCAN single point with independent-particle optics (12 atoms, 192 k-points, 96-point k-mesh for the optics, 128 bands, k·p interpolation between the k-points, spin-polarised): 1.7 min on 16 vCPUs (Intel Xeon).", "r²SCAN single point with independent-particle optics (12 atoms, 192 k-points, 1 k-point for the optics, 38 empty bands, spin-polarised): 2.3 min on 16 vCPUs (Intel Xeon).", "Together these used 85 vCPU-minutes."]}}